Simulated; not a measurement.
{"property": "hyperfine couplings of a paramagnetic defect, as ESR and ENDOR would see them", "host": "wurtzite AlN", "formula": "AlN", "defect": "S on a site of N next to Si on a site of Al", "symbol": "S_N–Si_Al", "charge": 1, "spin_S": "1/2", "method": "Every coupling is calculated by DFT, and not measured, in the plane-wave PAW program VASP 6.6.1 (a patched build), with the tensors as in Szász, Hornos, Marsman and Gali (Phys. Rev. B 88, 075202). Each is under its method's name: the screened hybrid HSE06; DD-PBE0, an unscreened hybrid with a share of 1/ε∞ = 0.236 of exact exchange (with ε∞ from r²SCAN in our DFT code); the meta-GGA r²SCAN; or the GGA PBEsol. With less exact exchange a trapped carrier tends to spread further. The cell has 160 sites, on r²SCAN's lattice from our DFT code, with the Γ point alone, a cutoff of 400 eV and the PAW files Al_GW, N, S_GW and Si_GW. The starting structure and the spin came from an earlier search over sites, shapes and spins, in r²SCAN and HSE06 in our DFT code. HSE06 relaxed it at that spin, aiming at forces under 0.05 eV/Å. Each method was then made self-consistent at that one structure and spin, from HSE06's orbitals. To show the one k-point's error, which is probably smaller in the hybrids, PBEsol was also run on a 2×2×2 Monkhorst–Pack mesh. The contact term includes VASP's perturbative term for the core's polarisation at N, which VASP finds with a GGA's potential in every method. It leaves out the frozen core's polarisation at Al, S and Si. The calculation is scalar-relativistic, with no spin–orbit coupling, and so has no g shift and no orbital term. It has no vibrations either. Nuclear spins, moments and abundances are from EasySpin's table, after Stone (IAEA INDC(NDS)-0658 and 0650).", "lab_check": "For nuclei other than transition-metal guests' own, the method passed its check against 73 measured couplings of 45 centres: HSE06's median error in a coupling's size was 7%, with 65 within 30%. DD-PBE0's was 7%, r²SCAN's 10% and PBEsol's 19%. HSE06's median error in 16 measured quadrupole couplings' sizes was 8%, and 58 of 71 centres had the point group of their source's model. Signs weren't checked, and many of the measured values were read from abstracts or from others' tables. Another 8 measured centres have no finished calculation.", "known_error": "In tests in HSE06 on a few centres, the largest coupling of the atom with the most spin changed by up to 7% in a cell twice as large (5 centres, in SiC, AlN, Si₃N₄ and HfO₂), by up to 3% with a higher cutoff and finer grids (9 centres), and by under 1% when relaxed further (10). In the first two of those tests, weaker couplings changed by up to 11% and 6%. All of those were at the Γ point. For five more centres in smaller cells of InGaZnO₄, In₂O₃ and ZnO, three of them at a mean-value point, the higher cutoff and finer grids changed none by over 4%. In narrower gaps the spin reaches further, and the errors are larger: for Se⁺ in Si, in PBEsol, 512 sites on a mesh changed the nearest Si's coupling by about 20%, and a weaker one by over a factor of two. Each PAW file was tested on a few small radicals or free ions, against all-electron X2C in PySCF in the same functional, with the coupling's operator by our own code. Each isotope below has VASP's error in a for the worst test with s-like spin, and for the worst with pure p or d spin, whose a comes from polarisation alone, where there was such a test. Those errors are percentages of the all-electron HSE06 value, and a positive one lies on the side away from zero. With p or d spin, much of r²SCAN's and PBEsol's difference from HSE06 in a is this error in the core's treatment, so b and the atoms' spins compare the functionals more fairly. The field gradients weren't tested in that way. Quadrupole couplings of B, Zn, Ga, Ge and In may be somewhat off. Searching 61 defects again, with three times the random moves, found a lower state at 7 of their 183 stable charges (4%).", "definitions": "Couplings are for H = S·A·I, with the state's whole spin S, and include the sign of the isotope's magnetic moment. The isotropic part a is the contact term. The axial part b is half of the dipolar principal value of largest size, so an axial tensor has a + 2b along its axis and a − b across it. At g = 2, 28.0 MHz splits a line by 1 mT. Vzz is the electric field gradient's principal value of largest size, and η is |Vxx − Vyy|/|Vzz|. In the methods other than HSE06, b and Vzz are from the principal values whose axes lie nearest to HSE06's. An atom's spin is the net spin, in electrons, of all the space that is nearer to it than to any other atom, so a vacancy's is shared among its neighbours. The parts by angular momentum are those within its PAW sphere, which misses much of a diffuse orbital and can take in some of a neighbour's. Places are in Å from the defect's middle. They and the axes are in the Cartesian frame of the primitive cell below. A small v is a vacancy.", "notes": ["The quadrupole coupling of Al may be somewhat too small, through its PAW file."], "structure_in_HSE06": {"in_words": "One S lies on a 4-fold site of N, with 3 Al at 2.23 to 2.27 Å and 1 Si at 2.30 Å. One Si lies 0.56 Å from a 4-fold site of Al, with 3 N at 1.77 to 1.78 Å and 1 S at 2.30 Å. Those two atoms are 2.30 Å apart.", "atoms_as_element_x_y_z_spin": ["S -0.94 -0.54 -0.38 0.01", "Si 0.94 0.54 0.38 0.38", "N 0.47 2.06 -0.41 0.08", "N 2.01 -0.63 -0.41 0.08", "N 0.50 0.29 2.09 0.05", "Al -1.07 -2.66 0.29 0.00", "Al -2.84 0.41 0.29 0.00", "Al -1.07 -0.62 -2.64 0.00", "Al 3.57 0.33 0.23 0.08"]}, "spin_on_all_atoms_by_element": {"HSE06": {"Al": 0.26, "N": 0.36, "S": 0.01, "Si": 0.38}, "DD-PBE0": {"Al": 0.26, "N": 0.36, "S": 0.01, "Si": 0.38}, "r²SCAN": {"Al": 0.25, "N": 0.36, "S": 0.01, "Si": 0.38}, "PBEsol": {"Al": 0.28, "N": 0.37, "S": 0.01, "Si": 0.35}, "PBEsol on the mesh": {"Al": 0.27, "N": 0.37, "S": 0.01, "Si": 0.36}}, "isotopes": {"²⁹Si": {"I": "1/2", "γ/2π_MHz/T": -8.465, "natural_abundance_percent": 4.6832, "tests_on_radicals": {"with s-like spin": {"all_electron_a_in_HSE06_MHz": -416, "VASP's_error_percent": {"HSE06": 1, "r²SCAN": -5, "PBEsol": 2}}, "with pure p spin": {"all_electron_a_in_HSE06_MHz": -145, "VASP's_error_percent": {"HSE06": 3, "r²SCAN": -15, "PBEsol": 8}}, "VASP's_error_in_b_in_HSE06_percent": -1}}, "³³S": {"I": "3/2", "γ/2π_MHz/T": 3.272, "Q_barn": -0.0678, "natural_abundance_percent": 0.76, "tests_on_radicals": {"with s-like spin": {"all_electron_a_in_HSE06_MHz": 230, "VASP's_error_percent": {"HSE06": 1, "r²SCAN": -3, "PBEsol": 3}}, "with pure p spin": {"all_electron_a_in_HSE06_MHz": 34.3, "VASP's_error_percent": {"HSE06": -1, "r²SCAN": -18, "PBEsol": 18}}, "VASP's_error_in_b_in_HSE06_percent": 0}}, "²⁷Al": {"I": "5/2", "γ/2π_MHz/T": 11.103, "Q_barn": 0.1466, "natural_abundance_percent": 100.0, "tests_on_radicals": {"with s-like spin": {"all_electron_a_in_HSE06_MHz": 640, "VASP's_error_percent": {"HSE06": -1, "r²SCAN": -5, "PBEsol": 0}}, "with pure p spin": {"all_electron_a_in_HSE06_MHz": -118, "VASP's_error_percent": {"HSE06": 4, "r²SCAN": 11, "PBEsol": -4}}, "VASP's_error_in_b_in_HSE06_percent": 0}}, "¹⁴N": {"I": "1", "γ/2π_MHz/T": 3.078, "Q_barn": 0.02044, "natural_abundance_percent": 99.632, "tests_on_radicals": {"with s-like spin": {"all_electron_a_in_HSE06_MHz": 127, "VASP's_error_percent": {"HSE06": 2, "r²SCAN": 13, "PBEsol": 5}}, "with pure p spin": {"all_electron_a_in_HSE06_MHz": 26.2, "VASP's_error_percent": {"HSE06": 6, "r²SCAN": 67, "PBEsol": 22}}, "VASP's_error_in_b_in_HSE06_percent": 3}}}, "about_the_shells": "No symmetry was imposed on the runs. The approximate point group has those of the crystal's operations that keep the nearby atoms within 0.07 Å (0.2 Å in a flexible network, if its bonds match), and the main spins and their couplings within 15%, in HSE06 or on a mesh if one was run. Spins and tensors are averaged over it, since the supercell and its k-point often have less symmetry than the defect. Where they split like nuclei by more than that, the group found is too low. A shell is the nuclei of one element that lie about as far from the defect's middle and whose principal values match within about 5% of the largest, by symmetry or by chance. Its values are their mean, and its place, neighbours and axis are those of one of them. Only the defect's own atoms, those with the most spin and the most strongly coupled are given, and none that lies nearly as close to the defect's image in the next cell. The values are for one frozen structure, whose spin can be gathered on fewer atoms than ESR finds. A real centre that hops or tunnels between like distortions shows their average, and one on another of the host's sites may differ.", "approximate_point_group": "Cs", "shells": [{"nucleus": "²⁹Si", "count": 1, "role": "the defect's own and the one with the most spin in HSE06", "place_Å": "0.94 0.54 0.38", "neighbours": "3 N at 1.77 to 1.78 Å and 1 S at 2.30 Å", "spin_on_each_atom": {"HSE06": 0.383, "DD-PBE0": 0.382, "r²SCAN": 0.382, "PBEsol": 0.348, "PBEsol on the mesh": 0.359}, "spin_in_its_sphere_in_HSE06": {"s": 0.033, "p": 0.119, "d": 0.033}, "isotropic_a_MHz": {"HSE06": -292, "DD-PBE0": -291, "r²SCAN": -309, "PBEsol": -271, "PBEsol on the mesh": -274}, "axial_b_MHz": {"HSE06": -44.5, "DD-PBE0": -44.4, "r²SCAN": -44.3, "PBEsol": -40.6, "PBEsol on the mesh": -42.4}, "principal_values_in_HSE06_MHz": [-381, -248, -248], "axis_of_b_in_HSE06": "0.82 0.47 0.32"}, {"nucleus": "³³S", "count": 1, "role": "the defect's own", "place_Å": "-0.94 -0.54 -0.38", "from_the_nearest_atom_with_the_most_spin_Å": 2.3, "neighbours": "3 Al at 2.23 to 2.27 Å and 1 Si at 2.30 Å", "spin_on_each_atom": {"HSE06": 0.006, "DD-PBE0": 0.006, "r²SCAN": 0.005, "PBEsol": 0.007, "PBEsol on the mesh": 0.007}, "spin_in_its_sphere_in_HSE06": {"p": 0.001, "d": 0.001}, "isotropic_a_MHz": {"HSE06": 2.09, "DD-PBE0": 2.06, "r²SCAN": 1.45, "PBEsol": 1.14, "PBEsol on the mesh": 2.59}, "axial_b_MHz": {"HSE06": 0.39, "DD-PBE0": 0.39, "r²SCAN": 0.31, "PBEsol": 0.39, "PBEsol on the mesh": 0.4}, "principal_values_in_HSE06_MHz": [2.86, 1.71, 1.7], "axis_of_b_in_HSE06": "0.73 0.42 0.53", "quadrupole_coupling_eQVzz/h_MHz": {"HSE06": -4.08, "DD-PBE0": -4.08, "r²SCAN": -4.29, "PBEsol": -4.23, "PBEsol on the mesh": -4.3}, "η_in_HSE06": 0.07}, {"nucleus": "²⁷Al", "count": 1, "place_Å": "-1.09 -0.63 2.67", "from_the_nearest_atom_with_the_most_spin_Å": 3.28, "neighbours": "4 N at 1.89 to 1.93 Å", "spin_on_each_atom": {"HSE06": 0.017, "DD-PBE0": 0.017, "r²SCAN": 0.017, "PBEsol": 0.018, "PBEsol on the mesh": 0.017}, "spin_in_its_sphere_in_HSE06": {"s": 0.006, "p": 0.006, "d": 0.001}, "isotropic_a_MHz": {"HSE06": 54.4, "DD-PBE0": 54.7, "r²SCAN": 57.0, "PBEsol": 65.6, "PBEsol on the mesh": 53.2}, "axial_b_MHz": {"HSE06": 2.6, "DD-PBE0": 2.6, "r²SCAN": 2.62, "PBEsol": 2.45, "PBEsol on the mesh": 2.67}, "principal_values_in_HSE06_MHz": [59.6, 51.8, 51.8], "axis_of_b_in_HSE06": "0.84 0.49 -0.24", "quadrupole_coupling_eQVzz/h_MHz": {"HSE06": -1.92, "DD-PBE0": -1.92, "r²SCAN": -1.89, "PBEsol": -1.91, "PBEsol on the mesh": -1.88}, "η_in_HSE06": 0.98}, {"nucleus": "¹⁴N", "count": 2, "place_Å": "0.47 2.06 -0.41", "from_the_nearest_atom_with_the_most_spin_Å": 1.77, "neighbours": "1 Si at 1.77 Å and 3 Al at 1.91 to 1.94 Å", "spin_on_each_atom": {"HSE06": 0.075, "DD-PBE0": 0.075, "r²SCAN": 0.076, "PBEsol": 0.072, "PBEsol on the mesh": 0.073}, "spin_in_its_sphere_in_HSE06": {"s": 0.012, "p": 0.038}, "isotropic_a_MHz": {"HSE06": 36.1, "DD-PBE0": 36.0, "r²SCAN": 38.4, "PBEsol": 34.8, "PBEsol on the mesh": 32.2}, "core's_part_of_a_in_HSE06_MHz": -2.42, "axial_b_MHz": {"HSE06": 3.24, "DD-PBE0": 3.24, "r²SCAN": 3.33, "PBEsol": 2.91, "PBEsol on the mesh": 3.06}, "principal_values_in_HSE06_MHz": [42.6, 33.0, 32.7], "axis_of_b_in_HSE06": "0.73 -0.38 0.56", "quadrupole_coupling_eQVzz/h_MHz": {"HSE06": 0.94, "DD-PBE0": 0.94, "r²SCAN": 0.94, "PBEsol": 0.94, "PBEsol on the mesh": 0.9}, "η_in_HSE06": 0.51}, {"nucleus": "¹⁴N", "count": 1, "place_Å": "0.50 0.29 2.09", "from_the_nearest_atom_with_the_most_spin_Å": 1.78, "neighbours": "1 Si at 1.78 Å and 3 Al at 1.93 Å", "spin_on_each_atom": {"HSE06": 0.05, "DD-PBE0": 0.05, "r²SCAN": 0.05, "PBEsol": 0.048, "PBEsol on the mesh": 0.049}, "spin_in_its_sphere_in_HSE06": {"s": 0.009, "p": 0.021}, "isotropic_a_MHz": {"HSE06": 27.5, "DD-PBE0": 27.5, "r²SCAN": 29.0, "PBEsol": 28.4, "PBEsol on the mesh": 25.0}, "core's_part_of_a_in_HSE06_MHz": -1.16, "axial_b_MHz": {"HSE06": 1.93, "DD-PBE0": 1.93, "r²SCAN": 1.99, "PBEsol": 1.72, "PBEsol on the mesh": 1.87}, "principal_values_in_HSE06_MHz": [31.3, 25.6, 25.4], "axis_of_b_in_HSE06": "-0.65 -0.37 0.66", "quadrupole_coupling_eQVzz/h_MHz": {"HSE06": 1.01, "DD-PBE0": 1.02, "r²SCAN": 1.02, "PBEsol": 1.0, "PBEsol on the mesh": 0.95}, "η_in_HSE06": 0.5}, {"nucleus": "²⁷Al", "count": 2, "place_Å": "2.03 4.77 2.69", "from_the_nearest_atom_with_the_most_spin_Å": 4.94, "neighbours": "4 N at 1.87 to 1.90 Å", "spin_on_each_atom": {"HSE06": 0.007, "DD-PBE0": 0.007, "r²SCAN": 0.007, "PBEsol": 0.008, "PBEsol on the mesh": 0.007}, "spin_in_its_sphere_in_HSE06": {"s": 0.003, "p": 0.002}, "isotropic_a_MHz": {"PBEsol": 28.2, "PBEsol on the mesh": 21.1}, "axial_b_MHz": {"HSE06": 1.16, "DD-PBE0": 1.17, "r²SCAN": 1.21, "PBEsol": 1.1, "PBEsol on the mesh": 1.21}, "principal_values_in_HSE06_MHz": [25.1, 21.7, 21.6], "axis_of_b_in_HSE06": "-0.08 0.99 0.15", "quadrupole_coupling_eQVzz/h_MHz": {"HSE06": 1.95, "DD-PBE0": 1.96, "r²SCAN": 1.92, "PBEsol": 1.86, "PBEsol on the mesh": 1.86}, "η_in_HSE06": 0.36}, {"nucleus": "²⁷Al", "count": 2, "place_Å": "-1.09 2.96 0.21", "from_the_nearest_atom_with_the_most_spin_Å": 3.17, "neighbours": "4 N at 1.88 to 1.91 Å", "spin_on_each_atom": {"HSE06": 0.011, "DD-PBE0": 0.011, "r²SCAN": 0.011, "PBEsol": 0.012, "PBEsol on the mesh": 0.011}, "spin_in_its_sphere_in_HSE06": {"s": 0.002, "p": 0.003, "d": 0.001}, "isotropic_a_MHz": {"r²SCAN": 20.1, "PBEsol": 23.2, "PBEsol on the mesh": 18.4}, "axial_b_MHz": {"HSE06": 1.41, "DD-PBE0": 1.41, "r²SCAN": 1.45, "PBEsol": 1.4, "PBEsol on the mesh": 1.4}, "principal_values_in_HSE06_MHz": [21.8, 17.9, 17.4], "axis_of_b_in_HSE06": "-0.52 0.40 0.75", "quadrupole_coupling_eQVzz/h_MHz": {"HSE06": 2.34, "DD-PBE0": 2.34, "r²SCAN": 2.26, "PBEsol": 2.38, "PBEsol on the mesh": 2.33}, "η_in_HSE06": 0.73}, {"nucleus": "²⁷Al", "count": 2, "place_Å": "2.08 2.93 0.23", "from_the_nearest_atom_with_the_most_spin_Å": 2.65, "neighbours": "4 N at 1.88 to 1.94 Å", "spin_on_each_atom": {"HSE06": 0.077, "DD-PBE0": 0.077, "r²SCAN": 0.073, "PBEsol": 0.073, "PBEsol on the mesh": 0.076}, "spin_in_its_sphere_in_HSE06": {"s": -0.001, "p": 0.007, "d": 0.012}, "isotropic_a_MHz": {"HSE06": -12.8, "DD-PBE0": -12.2, "r²SCAN": -13.5, "PBEsol": -3.65, "PBEsol on the mesh": -3.5}, "axial_b_MHz": {"HSE06": 5.38, "DD-PBE0": 5.4, "r²SCAN": 5.24, "PBEsol": 5.25, "PBEsol on the mesh": 5.49}, "principal_values_in_HSE06_MHz": [-18.2, -18.2, -2.06], "axis_of_b_in_HSE06": "0.03 0.94 -0.33", "quadrupole_coupling_eQVzz/h_MHz": {"HSE06": 3.53, "DD-PBE0": 3.54, "r²SCAN": 3.42, "PBEsol": 3.51, "PBEsol on the mesh": 3.5}, "η_in_HSE06": 0.53}], "agreement_between_methods": {"about": "Each is against HSE06. The overlap is 1 − Σ|s − s′|/Σ(|s| + |s′|) over all atoms, and is 1 where their spins are the same. The counts and the mean are over the shells above that have a principal value of 5 MHz or more in HSE06, and the mean is of the changes' sizes, in the principal value whose axis lies nearest to that of HSE06's largest. DD-PBE0 has nearly HSE06's share of exact exchange in this host, so their agreement is little test.", "DD-PBE0": {"overlap_of_the_atoms'_spins": 1.0, "shells_with_the_same_sign_of_a": "7 of 7", "same_strongest_shell": true, "mean_change_in_the_largest_principal_value_percent": 1}, "r²SCAN": {"overlap_of_the_atoms'_spins": 0.99, "shells_with_the_same_sign_of_a": "7 of 7", "same_strongest_shell": true, "mean_change_in_the_largest_principal_value_percent": 5}, "PBEsol": {"overlap_of_the_atoms'_spins": 0.95, "shells_with_the_same_sign_of_a": "7 of 7", "same_strongest_shell": true, "mean_change_in_the_largest_principal_value_percent": 18}}, "host_crystal": {"space_group": "P6_3mc", "primitive_cell_Å": ["3.1071 0.0000 0.0000", "-1.5536 2.6908 0.0000", "0.0000 0.0000 4.9789"], "supercell_matrix": [[-4, 0, 0], [1, -2, 2], [2, 5, 0]], "nearest_image_Å": 12.4}, "run_times": ["a rough start in PBEsol or PBEsol+U, an HSE06 relaxation, and the couplings in HSE06 and then in the three other methods, and in PBEsol on a mesh, in VASP (160 atoms): 3,970 s on 16 vCPUs (AMD EPYC)."]}